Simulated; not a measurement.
{"formula": "Mn2OF2", "space_group": "P1", "property": "relaxed structure and formation energy", "method": {"name": "r²SCAN+U (U = 1.7 eV on Mn)", "program": "dft", "known_error": "On oxides and halides with a U in our tests, it missed measured formation enthalpies by 0.03 eV per atom and volumes by 1% on average. Its competing phases and elements may have used any of our builds. Put on one zero, their energies agreed within 0.13 meV per atom in nine of ten, but about one magnetic run in fifty ended in another state."}, "notes": ["A learned potential took the relaxation's first steps, and DFT finished it. No distortion of lower symmetry was looked for, except any that an order of spins or orbitals brings, so the crystal may be unstable against one.", "The hull is built from a list of measured and predicted phases of these elements, in the same method. Most of those were relaxed by a learned potential and then loosely by DFT, which in a few left the potential's cell as it was.", "The energies of the metals with a U, and of O₂, F₂ and Cl₂, each have a shift that is fitted to measured formation enthalpies.", "In our tests on fluorides of Cr and Co, the method favoured the metal's higher valence by about 0.2 eV per metal atom, which bears on the energy above the hull.", "A label such as Mn1 counts that element's sites, in the structure's order.", "The formation energy is relative to Mn's fitted energy, O₂'s fitted energy and F₂'s fitted energy.", "In our tests on five chlorides and bromides, the gap in r²SCAN with a U was up to 1.5 eV too narrow. We have tested no fluoride, whose gap may be several eV too narrow.", "r²SCAN+U can choose the wrong magnetic order, or give one to a crystal that really has none."], "structure": {"cell": {"a": 8.673, "b": 8.735, "c": 8.762, "alpha": 109.5, "beta": 109.48, "gamma": 109.15}, "sites": [["Mn", "1a", 0, 0, 0], ["Mn", "1a", 0, 0.247, 0.7869], ["Mn", "1a", 0.0027, 0.7388, 0.2729], ["Mn", "1a", 0.0509, 0.4842, 0.5818], ["Mn", "1a", 0.2383, 0.7013, 0.0044], ["Mn", "1a", 0.2419, 0.4094, 0.2236], ["Mn", "1a", 0.298, 0.9558, 0.7707], ["Mn", "1a", 0.3095, 0.2619, 0.5198], ["Mn", "1a", 0.4706, 0.9525, 0.4599], ["Mn", "1a", 0.4816, 0.183, 0.2309], ["Mn", "1a", 0.5035, 0.7036, 0.7775], ["Mn", "1a", 0.5546, 0.4703, 0.0349], ["Mn", "1a", 0.7404, 0.1975, 0.0222], ["Mn", "1a", 0.7425, 0.9793, 0.2888], ["Mn", "1a", 0.7655, 0.5045, 0.7936], ["Mn", "1a", 0.7942, 0.7525, 0.5042], ["O", "1a", 0.248, 0.1767, 0.2475], ["O", "1a", 0.2924, 0.7376, 0.8055], ["O", "1a", 0.476, 0.9378, 0.2251], ["O", "1a", 0.5003, 0.2052, 0.0059], ["O", "1a", 0.5157, 0.4773, 0.7889], ["O", "1a", 0.766, 0.7469, 0.2582], ["O", "1a", 0.9701, 0.2237, -0.0007], ["O", "1a", 0.9789, 0.4685, 0.7772], ["F", "1a", -0.0049, 0.6647, 0.485], ["F", "1a", 0.0202, 0.7822, 0.0515], ["F", "1a", 0.0534, 0.2031, 0.5404], ["F", "1a", 0.0643, 0.9917, 0.7656], ["F", "1a", 0.2298, 0.6741, 0.2802], ["F", "1a", 0.2501, 0.9935, 0.5177], ["F", "1a", 0.2559, 0.4911, 0.4866], ["F", "1a", 0.2986, 0.4649, 0.0116], ["F", "1a", 0.5294, 0.941, 0.7109], ["F", "1a", 0.5448, 0.4968, 0.3404], ["F", "1a", 0.5735, 0.2408, 0.5403], ["F", "1a", 0.7479, 0.9431, 0.037], ["F", "1a", 0.7505, 0.9917, 0.5587], ["F", "1a", 0.7584, 0.7343, 0.7299], ["F", "1a", 0.8052, 0.261, 0.3157], ["F", "1a", 0.8191, 0.4648, 0.0391]], "relaxed_in": "r²SCAN+U (U = 1.7 eV on Mn)", "before_relaxation": {"source": "a calculated one from the Materials Project", "space_group": "P1", "cell": {"a": 8.835, "b": 8.91, "c": 8.922, "alpha": 109.55, "beta": 109.41, "gamma": 109.19}, "sites": [["Mn", "1a", 0, 0, 0], ["Mn", "1a", 0.0025, 0.2468, 0.7867], ["Mn", "1a", 0.0076, 0.7401, 0.2724], ["Mn", "1a", 0.0538, 0.4857, 0.5804], ["Mn", "1a", 0.241, 0.7015, 0.0056], ["Mn", "1a", 0.2457, 0.4137, 0.2237], ["Mn", "1a", 0.2965, 0.9539, 0.7666], ["Mn", "1a", 0.3127, 0.2658, 0.5191], ["Mn", "1a", 0.474, 0.9589, 0.4612], ["Mn", "1a", 0.4855, 0.1861, 0.2304], ["Mn", "1a", 0.507, 0.706, 0.7778], ["Mn", "1a", 0.5576, 0.4723, 0.0375], ["Mn", "1a", 0.7413, 0.1984, 0.0209], ["Mn", "1a", 0.747, 0.9829, 0.2902], ["Mn", "1a", 0.7684, 0.5059, 0.795], ["Mn", "1a", 0.798, 0.7553, 0.5044], ["O", "1a", 0.2503, 0.1818, 0.2455], ["O", "1a", 0.2945, 0.7373, 0.8052], ["O", "1a", 0.4793, 0.9406, 0.2254], ["O", "1a", 0.4998, 0.2034, 0.0024], ["O", "1a", 0.5195, 0.4796, 0.7906], ["O", "1a", 0.7734, 0.752, 0.2602], ["O", "1a", 0.9731, 0.2249, 0.0006], ["O", "1a", 0.9809, 0.4689, 0.7774], ["F", "1a", 0.0046, 0.6748, 0.4915], ["F", "1a", 0.0233, 0.785, 0.05], ["F", "1a", 0.0534, 0.209, 0.5382], ["F", "1a", 0.0661, 0.9955, 0.7676], ["F", "1a", 0.2338, 0.6775, 0.2786], ["F", "1a", 0.2516, 0.9972, 0.5137], ["F", "1a", 0.2663, 0.4967, 0.4898], ["F", "1a", 0.2989, 0.4656, 0.0078], ["F", "1a", 0.5313, 0.9493, 0.7119], ["F", "1a", 0.5474, 0.4992, 0.3291], ["F", "1a", 0.5735, 0.2465, 0.536], ["F", "1a", 0.7469, 0.9443, 0.0365], ["F", "1a", 0.7511, 0.9923, 0.5549], ["F", "1a", 0.7581, 0.733, 0.7254], ["F", "1a", 0.8074, 0.2679, 0.3147], ["F", "1a", 0.8208, 0.4677, 0.0413]]}}, "values": {"formation_energy_eV_per_atom": -2.51, "energy_above_hull_meV_per_atom": 50, "band_gap_eV": 1.71, "gap_is_direct": false, "least_direct_gap_eV": 1.77, "density_g_per_cm3": 4.25, "volume_Å3_per_atom": 12.82, "magnetic_order": "ferrimagnetic", "kind_of_order_is_decided_in_this_method": true, "net_moment_μB_per_formula_unit": 0.0, "dimensions_of_bonding": 3, "is_polar": true, "nearest_neighbours_Å": {"Mn–O": 2.02, "Mn–F": 2.08}, "neighbours": {"Mn1, Mn2 and Mn6": "2 O at 2.03 to 2.13 Å and 4 F at 2.12 to 2.43 Å", "Mn3, Mn9 and Mn16": "1 O at 2.03 to 2.07 Å and 5 F at 2.08 to 2.26 Å", "Mn4": "2 O at 2.04 and 2.11 Å and 4 F at 2.14 to 2.37 Å", "Mn5": "3 O (1 at 2.03, 1 at 2.04 and 1 at 2.11 Å) and 3 F (1 at 2.31, 1 at 2.33 and 1 at 2.53 Å)", "Mn7": "2 O at 2.02 and 2.04 Å and 4 F (1 at 2.14, 2 at 2.27 and 1 at 2.57 Å)", "Mn8 and Mn13": "2 O at 2.02 to 2.08 Å and 4 F at 2.14 to 2.39 Å", "Mn10": "3 O (1 at 2.06, 1 at 2.10 and 1 at 2.11 Å) and 3 F (2 at 2.37 and 1 at 2.43 Å) [MnO₃F₃ octahedron, uneven bonds, angles 75 to 116°]", "Mn11 and Mn14": "2 O at 2.03 to 2.06 Å and 4 F at 2.14 to 2.38 Å", "Mn12": "3 O (1 at 2.09, 1 at 2.11 and 1 at 2.14 Å) and 3 F (1 at 2.14, 1 at 2.30 and 1 at 2.64 Å)", "Mn15": "2 O at 2.02 and 2.09 Å and 4 F at 2.15 to 2.32 Å", "O1, O2, O3, O6 and O8": "4 Mn at 2.02 to 2.14 Å", "O4 and O5": "4 Mn at 2.04 to 2.11 Å", "O7": "4 Mn at 2.02 to 2.08 Å", "F1": "4 Mn (3 at 2.14 to 2.18 and 1 at 2.57 Å)", "F2, F6, F7, F8 and F11": "4 Mn at 2.12 to 2.37 Å", "F3 and F10": "4 Mn at 2.08 to 2.64 Å", "F4, F9, F14 and F15": "4 Mn at 2.13 to 2.43 Å", "F5": "4 Mn (3 at 2.16 to 2.24 and 1 at 2.53 Å)", "F12, F13 and F16": "4 Mn at 2.12 to 2.31 Å"}, "shortest_distances_of_other_pairs_Å": {"Mn–Mn": 2.95}, "lowest_mixture_of_other_formulas": [{"formula": "MnF2", "space_group": "P4_2/mnm", "share_of_atoms": 0.6, "formation_energy_eV_per_atom": -2.953, "structure_is_from": "the Materials Project"}, {"formula": "MnO", "space_group": "Fm-3m", "share_of_atoms": 0.4, "formation_energy_eV_per_atom": -1.97, "structure_is_from": "the Materials Project"}], "energy_above_that_mixture_meV_per_atom": 50}, "notes_on_the_results": {"notes": ["Through its 1 to 3 O and 3 to 5 F, each Mn shares edges with 6 Mn, and corners with 6 Mn (Mn–O/F–Mn 107 to 139°).", "Another structure of this formula, one from the Materials Project in space group Cc, lies 4 meV per atom below the crystal, which counts as a tie, and its volume is about 2% smaller.", "Its opposed Mn moments are equal, as in an antiferromagnet, and it counts as ferrimagnetic only because no symmetry relates their sites.", "Occupations of the d shells' natural orbitals, out of 1 for each spin, with U = 1.7 eV on Mn: Mn1, majority 1.00 × 3, 0.99 × 2 and minority 0.10, 0.05, 0.04 × 2, 0.03; Mn2, majority 1.00 × 3, 0.99 × 2 and minority 0.09, 0.07, 0.04, 0.03 × 2; Mn3, majority 1.00 × 3, 0.99 × 2 and minority 0.09, 0.06, 0.03 × 2, 0.02; Mn4, majority 1.00 × 3, 0.99 × 2 and minority 0.10, 0.06, 0.04, 0.03 × 2. Other sites are left out.", "The band gap runs from the top of the valence bands at a point near k = (−0.27, 0.2, 0.4) in the spin of the positive moments to the bottom of the conduction bands at Γ in the other. The least direct gap within one spin lies at Γ. Here k is in the reciprocal axes of the conventional cell."]}, "run_times": {"relaxation_and_ground_state": ["The learned potential PET-OMat, first guess at the structure, which DFT may not use (40 atoms): 11 s on 4 vCPUs (AMD EPYC).", "r²SCAN+U single point, 61 runs (spin-polarised): from 16 s (40 atoms, 3×3×3 k-mesh, light settings) to 5.3 min (80 atoms, 60 k-points) on 16 vCPUs, summing to 51 min.", "r²SCAN+U relaxation, 3 runs (spin-polarised, 5 steps): from 89 s (40 atoms, 3×3×3 k-mesh) to 3.5 min (80 atoms, 12 k-points) on 16 vCPUs (Intel Xeon), summing to 7.1 min.", "r²SCAN+U single point with band energies, 2 runs (40 atoms, 120 k-points, spin-polarised): 3.0 min (bands at 25 k-points) and 4.5 min (bands at 127 k-points) on 16 vCPUs (Intel Xeon).", "Together these used 17 vCPU-hours."]}}